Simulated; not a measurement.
{"formula": "V4SiSb2", "space_group": "I4/mcm", "property": "plasma frequency and Fermi velocity", "method": {"name": "r²SCAN", "program": "The DFT code and BoltzTraP2 26.3.1", "known_error": "In our tests on 28 metals, its plasma frequencies missed the measured ones by 13% in the median and were mostly too high, most of all in the magnets Fe and FeSn, at 1.7 and 2.6 times the measured."}, "notes": ["BoltzTraP2 interpolated the bands from 143 irreducible k-points. The sums over the Fermi surface are at 300 K, without spin–orbit coupling. The plasma frequency is Drude's, unscreened. All electrons are taken to have one mean free path λ, which isn't calculated. Correlations that make electrons heavier are left out.", "These are the figures of the magnetic order that is given, and can change much with that order.", "The remaining notes are on the crystal's structure and ground state.", "r²SCAN can give a metal moments that are too large, or that the real one lacks, and can choose the wrong order."], "structure": {"cell": {"a": 10.023, "c": 4.717}, "sites": [["V", "16k", 0.0801, 0.2062, 0], ["Si", "4a", 0, 0, 0.25], ["Sb", "8h", 0.1483, 0.6483, 0]], "relaxed_in": "r²SCAN", "starting_structure": "a calculated one from the Materials Project"}, "values": {"plasma_frequency_eV": 1.87, "rms_fermi_velocity_1e5_m_per_s": 1.9, "resistivity_times_mean_free_path_1e-16_ohm_m2": 28.9, "lowest_plasma_frequency_eV": 1.59, "highest_plasma_frequency_eV": 2.32, "resistivity_times_mean_free_path_along_best_axis_1e-16_ohm_m2": 17.9, "resistivity_times_mean_free_path_along_worst_axis_1e-16_ohm_m2": 41.8}, "ground_state": {"method": "r²SCAN", "program": "dft", "energy_above_hull_meV_per_atom": 8, "magnetic_order": "antiferromagnetic"}, "notes_on_the_results": {"notes": ["The plasma frequency is 1.59 eV in the ab plane and 2.32 along c, with a root mean square of 1.87.", "The resistivity times λ is 41.8 × 10⁻¹⁶ Ω m² in the ab plane and 17.9 along c, with a harmonic mean of 28.9."]}, "run_times": {"this_property": ["r²SCAN single point with band energies, 3 runs (14 atoms, 375 k-points, spin-polarised): from 35 s (bands at 50 k-points) to 76 s (bands at 320 k-points) on 16 vCPUs (AMD EPYC), summing to 2.5 min.", "BoltzTraP2, band interpolation and Boltzmann transport, 2 runs (14 atoms, 12 bands): 4 s (143 irreducible k-points) and 5 s (50 irreducible k-points) on 4 vCPUs (Intel Xeon).", "Together these used 41 vCPU-minutes."]}}